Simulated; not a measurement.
{"formula": "La2GeBr2", "space_group": "P-3m1", "property": "effective masses", "method": {"name": "r²SCAN+rVV10 without spin–orbit coupling or phonons, as the bare bands' conductivity masses, averaged over each edge's carriers at 300 K", "program": "The DFT code and BoltzTraP2 26.3.1", "known_error": "In our tests against HSE06 with spin–orbit coupling, r²SCAN's mean masses were 8% off for the electrons of 12 semiconductors and 13% off for the holes of nine, which were mostly too light."}, "notes": ["A carrier's mass is the harmonic mean over directions.", "The distance to the next band is the least at one k-point, among the states within 0.1 eV of the edge.", "Spin–orbit coupling splits a degenerate valence top, and can make the holes' density-of-states mass lighter."], "caution": "The crystal's structure or ground state is in some doubt; see the notes after the results.", "values": {"electron_mass_mₑ": 0.41, "electron_masses_by_direction_mₑ": {"in the ab plane": 0.32, "along c": 0.95}, "electron_density_of_states_mass_mₑ": 1.2, "effective_density_of_conduction_states_at_300_K_per_cm3": 3.2e+19, "conduction_bottom_at": "M", "distance_to_the_next_conduction_band_eV": 1.69, "hole_mass_mₑ": 1.8, "hole_masses_by_direction_mₑ": {"in the ab plane": 1.2, "along c": 30}, "hole_density_of_states_mass_mₑ": 5.6, "effective_density_of_valence_states_at_300_K_per_cm3": 3.3e+20, "valence_top_at": "Γ", "distance_to_the_next_valence_band_eV": 0.0}, "structure": {"cell": {"a": 4.416, "c": 9.852}, "sites": [["La", "2d", "1/3", "2/3", 0.1728], ["Ge", "1a", 0, 0, 0], ["Br", "2d", "1/3", "2/3", 0.6493]], "relaxed_in": "r²SCAN+rVV10", "starting_structure": "a calculated one, made by putting other elements into a structure from the Materials Project or the Crystallography Open Database and relaxing it with the learned potential PET-OMat"}, "ground_state": {"method": "r²SCAN+rVV10", "program": "dft", "energy_above_hull_meV_per_atom": 0, "magnetic_order": "none"}, "notes_on_the_results": {"notes": ["Two bands meet at the valence top, to within 5 meV.", "The remaining notes are on the crystal's structure and ground state.", "At its size, the gap in r²SCAN+rVV10 is typically 20 to 40% too narrow, by our tests, and can be under half the real one."]}, "run_times": {"this_property": ["r²SCAN+rVV10 single point with band energies, 2 runs (5 atoms, 196 k-points): 4 s (bands at 1 k-point) and 5 s (bands at 54 k-points) on 4 vCPUs (AMD EPYC).", "r²SCAN+rVV10 single point with band energies, 5 runs (5 atoms, 196 k-points): from 5 s (bands at 249 k-points) to 8 s (bands at 320 k-points) on 16 vCPUs (AMD EPYC), summing to 32 s.", "BoltzTraP2, band interpolation and Boltzmann transport (5 atoms, 3 bands, 778 irreducible k-points): 46 s on 4 vCPUs (Intel Xeon).", "Together these used 12 vCPU-minutes."]}}